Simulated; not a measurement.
{"material": "amorphous Mo₆₅Ni₃₅", "nominal_atomic_percent": {"Mo": 65.0, "Ni": 35.0}, "how_its_cells_were_made": "The learned potential PET-MAD-S 1.6 cooled 6 melts of about 100 atoms (starting temperature 1800 to 2100 K) at 14 to 47 K/ps, with its pressure corrected to DFT's, to 45% of their starting temperature, and then to 300 K in a few ps. VASP, in r²SCAN at one k-point, without spin, then relaxed each glass's atoms and volume at 0 K. So fast a quench leaves more disorder than a real glass has, and the composition may really crystallise or unmix.", "cell": "Number 6 of 6. One cell's values scatter about the glass's.", "atoms_in_the_cell": {"Mo": 65, "Ni": 35}, "structure": {"method": "A learned potential's quench, relaxed in r²SCAN by VASP.", "cubic_cell_side_angstrom": 11.202, "positions_angstrom": {"Mo": [[5.28, 2.5, 4.2], [3.95, 10.7, 10.49], [5.55, 1.81, 6.97], [9.51, 0.89, 4.12], [11.17, 10.21, 2.87], [5.59, 9.33, 3.42], [7.13, 10.68, 5.66], [8.29, 9.63, 3.31], [5.78, 4.2, 5.92], [10.98, 10.82, 9.28], [6.09, 4.72, 2.69], [3.23, 3.4, 6.44], [6.65, 2.24, 1.53], [7.55, 8.84, 0.8], [4.16, 8.22, 8.65], [3.5, 1.79, 8.77], [10.78, 4.9, 1.9], [6.07, 1.53, 9.75], [2.22, 5.49, 1.75], [0.86, 2.42, 5.72], [6.39, 9.95, 9.75], [3.53, 5.02, 4.22], [4.51, 6.89, 2.16], [10.05, 7.69, 3.42], [9.95, 1.96, 8.99], [7.2, 8.79, 7.53], [0.98, 8.08, 9.49], [10.43, 8.14, 7.41], [10.32, 3.89, 4.44], [7.92, 0.34, 8.02], [8.46, 0.53, 10.65], [1.57, 1.59, 10.38], [5.15, 8.5, 6.09], [7.52, 3.47, 8.2], [3.88, 3.36, 2.09], [3.68, 9.48, 1.66], [8.25, 2.2, 6.12], [2.79, 5.56, 8.61], [4.74, 11.16, 5.05], [1.52, 9.95, 0.14], [10.21, 3.81, 7.0], [5.77, 3.93, 11.09], [4.93, 6.15, 10.0], [8.58, 5.5, 3.47], [0.25, 7.37, 1.02], [0.83, 5.12, 10.53], [3.15, 3.97, 10.67], [1.44, 5.22, 6.07], [2.24, 0.76, 1.66], [5.73, 6.49, 4.6], [10.02, 9.45, 0.53], [9.03, 9.17, 9.36], [4.9, 10.69, 7.77], [8.7, 6.3, 7.82], [2.49, 10.52, 3.88], [10.89, 0.87, 0.76], [8.02, 7.68, 5.41], [2.78, 7.27, 11.08], [6.17, 6.12, 7.63], [9.37, 2.63, 2.08], [9.64, 9.87, 5.69], [6.16, 10.91, 1.11], [9.81, 6.78, 10.23], [0.72, 8.38, 5.17], [1.86, 8.13, 2.73]], "Ni": [[1.5, 3.81, 3.56], [2.82, 0.75, 6.43], [3.23, 7.58, 4.67], [6.57, 6.38, 0.71], [10.24, 6.21, 5.65], [0.72, 10.08, 7.14], [0.18, 5.91, 8.12], [4.92, 3.89, 8.54], [2.9, 9.52, 6.3], [0.58, 0.02, 5.13], [7.18, 7.39, 2.82], [9.76, 4.47, 9.33], [2.41, 10.41, 8.68], [0.49, 1.68, 3.25], [1.1, 1.24, 7.93], [1.27, 3.09, 1.27], [7.1, 7.54, 9.73], [8.62, 0.21, 1.8], [10.54, 3.21, 11.11], [4.51, 0.71, 2.6], [2.85, 1.86, 4.17], [5.18, 8.35, 11.19], [8.19, 2.98, 10.6], [7.57, 5.26, 9.94], [7.73, 3.12, 3.91], [10.26, 0.86, 6.77], [0.88, 6.11, 3.89], [4.23, 1.71, 0.25], [8.17, 4.59, 1.06], [3.92, 6.15, 6.51], [1.21, 3.56, 8.44], [1.93, 7.56, 7.25], [8.95, 6.84, 1.3], [8.1, 4.9, 5.82], [6.93, 0.67, 3.51]]}}, "density": {"method": "The volume that VASP's r²SCAN gave after the learned potential's quench.", "known_error": "Against 31 measured amorphous metals it was 3% high on average, and its root-mean-square error in a change was 9%.", "g_per_cm3": 9.79}, "resistivity": {"method": "Calculated by the Kubo–Greenwood formula, in r²SCAN without spin, by our plane-wave PAW DFT code, at 500 eV on a shifted 3×3×3 mesh. The formula's delta function is broadened to a half-width of 0.1 eV at 1/e of its height. The conductivity is averaged over the axes. The structure is VASP's relaxed one, with no thermal motion, so the temperature enters only by the Fermi function. Spin–orbit coupling, localisation beyond the cell, and a real sample's impurities, voids and surfaces are left out.", "known_error": "It narrowly missed our bar on 93 measured amorphous metals with under 40% of Mn, Fe and Co. It was about 10% low on average, and the root-mean-square error of the logarithm was 26% (32% among films), against 53% for one constant. By a split made afterwards, the 71 that are based on transition metals give 21% against 28%, with 83% of clearly different pairs in the right order, where our bar is 85%. All ten that measure over 300 µΩ cm came out at 0.4 to 0.7 of that. Only one of the 93 held nitrogen, and none was a boride or phosphide of an early transition metal.", "at_300_k_microohm_cm": 109.0, "at_other_broadenings_microohm_cm": {"0.05 eV": 114.0, "0.2 eV": 108.0, "0.4 eV": 107.0}, "notes_on_the_results": {"cautions": ["Among the checked alloys that were calculated at 100 to 200 µΩ cm, one constant did as well as this method (22%), so a small difference from another such alloy may not be real."]}}, "density_of_states": {"method": "Our sums over the same levels, in r²SCAN without spin, by our plane-wave PAW DFT code, each broadened by exp(−x²/s²) with s = 0.15 eV, and counting both spins.", "known_error": "It wasn't checked against measurements. A measured Sommerfeld coefficient is larger than the bare one, by the electrons' coupling to vibrations and spins.", "at_the_fermi_level_per_ev_and_atom": 0.9}, "run_times": ["r²SCAN ground state and Kubo–Greenwood sums in our DFT code (100 atoms): 316 s on 16 vCPUs (AMD EPYC)."]}